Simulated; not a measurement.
{"formula": "Ti2WO6", "space_group": "C2/m", "property": "orbital make-up of the electronic states", "method": {"name": "r²SCAN+U (U = 1.4 eV on Ti and 3 eV on W), with Löwdin's projections of the states", "program": "our DFT code", "known_error": "In our tests on eleven compounds of Cr to Ni, VASP's U, which acts on other orbitals than our DFT code's, gave the d states 1 to 9 points more of the valence edge, in one made the lowest empty state another band's, and moved the d states' centre up by up to 0.4 eV and the anion's p down by up to 0.6 in the five where those were compared, while another choice of orbitals often changes a share by 10 to 60% of itself."}, "notes": ["Our DFT code projects the states on free atoms' orbitals, made orthogonal by Löwdin's method, and our own script averages over energy, so counts and shares are approximate.", "A shell's centre is the mean energy of the middle 80% of its filled states, over all its element's atoms, and its marks are the means around their 10% and 90% points. Its count includes its share of the bonds, so a formally empty shell has one too.", "What a shell has below the lowest energy that is counted, as in the 2s bands of N, O and F, is left out, so its count can be short.", "Energies are from the valence-band top, and states are counted down to −12 eV. A shell may have gaps between its marks, so its centre is a mean and needn't be a level. Weight in a distant band can pull a mark far out, and the centre too.", "The U lowers the filled states of the shell that it acts on and raises the empty ones, so these figures depend on its size.", "The shares of the highest filled and the lowest empty state are means over any states that are degenerate with them. Those within 0.3 eV can differ, since a flatter band nearby can outweigh that state.", "The rest of the states lies in shells that aren't named, such as most elements' outer s, or in no orbital, as between the atoms. Most metals' empty p shells aren't projected on, so their neighbours' counts and shares take in part of that weight.", "These states are calculated without spin–orbit coupling, which would split W 5d.", "The remaining notes are on the crystal's structure and ground state.", "The gap in r²SCAN+U may be too narrow, but a U on Mo or W can also open a gap in a crystal that is really a metal.", "The magnetic orders were compared without spin–orbit coupling, which is strong on W, and can change which is lowest.", "r²SCAN+U can choose the wrong magnetic order, or give one to a crystal that really has none.", "With a U, an order of the d orbitals can distort a crystal far more than it really does."], "caution": "The crystal's structure or ground state is in some doubt; see the notes after the results.", "structure": {"cell": {"a": 5.029, "b": 8.639, "c": 4.423, "beta": 90.74}, "sites": [["Ti", "4g", 0, 0.3354, 0], ["W", "2c", 0, 0, 0.5], ["O", "4i", 0.3442, 0, 0.2352], ["O", "8j", 0.166, 0.1675, 0.7626]], "relaxed_in": "r²SCAN+U (U = 1.4 eV on Ti and 3 eV on W)", "starting_structure": "a calculated one from the Alexandria database"}, "values": {"filled_shells": {"Ti 3d": {"electrons_per_atom": 1.9, "centre_eV": -5.37, "lower_mark_eV": -7.1, "upper_mark_eV": -2.4}, "W 5d": {"electrons_per_atom": 3.4, "centre_eV": -4.31, "lower_mark_eV": -7.2, "upper_mark_eV": -0.6}, "O 2p": {"electrons_per_atom": 4.9, "centre_eV": -4.78, "lower_mark_eV": -7.0, "upper_mark_eV": -2.9}}, "shares_within_0.3_eV_of_the_valence_band_top_percent": {"O 2p": 46, "W 5d": 46, "Ti 3d": 6, "the rest": 2}, "shares_within_0.3_eV_of_the_conduction_band_bottom_percent": {"Ti 3d": 55, "W 5d": 31, "O 2p": 11, "the rest": 3}, "shares_of_the_highest_filled_state_percent": {"O 2p": 52, "W 5d": 46, "Ti 3d": 1, "the rest": 1}, "shares_of_the_lowest_empty_state_percent": {"Ti 3d": 52, "W 5d": 35, "O 2p": 9, "the rest": 3}, "other_spins_edge_below_the_valence_band_top_eV": 2.22, "other_spins_edge_above_the_conduction_band_bottom_eV": 0.45, "top_and_bottom_have_opposite_spins": false}, "ground_state": {"method": "r²SCAN+U", "program": "our DFT code", "energy_above_hull_meV_per_atom": 56, "magnetic_order": "ferromagnetic"}, "notes_on_the_results": {"notes": ["The remaining notes are on the crystal's structure and ground state.", "The crystal's structure is within 0.1 Å of space group P-31m.", "The crystal's relaxation began in space group P-31m with 9 atoms in the primitive cell, and didn't keep that symmetry.", "One compound that might be among its lowest competing phases, W₈O₂₁ (from the Materials Project, space group Pbam, with 116 atoms in its primitive cell), went uncalculated, so the energy above the hull may be too low.", "The gap depends on the magnetic order: on the k-points of the final runs in r²SCAN+U, an order with opposed spins at +1.7 meV per W has a gap about 0.5 eV wider than the given order's.", "The electrons with a U may settle in several states, and this is the lowest that a search found in this cell."]}, "run_times": {"this_property": ["Our DFT code, r²SCAN+U single point with density of states (9 atoms, 7×7×7 k-mesh, 13×13×13 k-mesh for the density of states, spin-polarised): 54 s on 16 vCPUs (AMD EPYC)."]}}